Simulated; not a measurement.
{"formula": "In2Ti3S8", "space_group": "C2/m", "property": "Bader charges", "method": {"name": "r²SCAN, with Bader's analysis of the density", "program": "our DFT code", "known_error": "In our tests on over 100 crystals, our DFT code's and VASP's mean charges of an element differed by 0.01 e in the median, and by about 0.3 e at most, in perchlorates, where our DFT code's match a calculation with all the electrons."}, "notes": ["Sites are numbered by element in the order of the structure's list, and are given only where an element's atoms differ by 0.05 e or more.", "A Bader charge is not an oxidation state: in a salt it's usually smaller, and in an alloy it also counts how the atoms share the space.", "Our own script averages the atoms' charges, and gives any maximum of the density on a bond between two like atoms of a non-metal or metalloid to those atoms.", "Electrons between the atoms, as in an electride, count as an atom's unless the density has a maximum there.", "The remaining notes are on the crystal's structure and ground state.", "r²SCAN can give a metal moments that are too large, or that the real one lacks, and can choose the wrong order."], "caution": "The crystal's structure or ground state is in some doubt; see the notes after the results.", "structure": {"cell": {"a": 12.808, "b": 7.315, "c": 6.305, "beta": 109.93}, "sites": [["In", "4i", 0.3161, 0, 0.8618], ["Ti", "2a", 0, 0, 0], ["Ti", "4h", 0, 0.2762, 0.5], ["S", "4i", 0.1076, 0, 0.74], ["S", "4i", 0.3739, 0, 0.2823], ["S", "8j", 0.1147, 0.2248, 0.2664]], "relaxed_in": "r²SCAN", "starting_structure": "a calculated one from the Alexandria database"}, "values": {"mean_charges_e": {"In": 1.35, "Ti": 1.81, "S": -1.02}, "charges_of_unlike_sites_e": {"S1": -1.06, "S2": -1.01, "S3": -0.99}, "mean_basin_volumes_Å3": {"In": 18.9, "Ti": 9.5, "S": 26.4}}, "ground_state": {"method": "r²SCAN", "program": "our DFT code", "energy_above_hull_meV_per_atom": 64, "magnetic_order": "antiferromagnetic"}, "notes_on_the_results": {"notes": ["The remaining notes are on the crystal's structure and ground state.", "The ground state's bands, in r²SCAN, touch or overlap only slightly, and that functional can close a real gap."]}, "run_times": {"this_property": ["Our DFT code, r²SCAN single point with Bader charges (26 atoms, 192 k-points, spin-polarised): 78 s on 16 vCPUs (Intel Xeon)."]}}